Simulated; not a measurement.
{"formula": "PbCuF4", "space_group": "I4/mcm", "property": "relaxed structure and formation energy", "method": {"name": "r²SCAN", "program": "dft", "known_error": "On oxides and halides in our tests, it missed measured formation enthalpies by 0.07 eV per atom and volumes by 1% on average. Its competing phases and elements may have used any of our builds. Put on one zero, their energies agreed within 0.13 meV per atom in nine of ten, but about one magnetic run in fifty ended in another state."}, "notes": ["A learned potential took the relaxation's first steps, and DFT finished it. No distortion of lower symmetry was looked for, except any that an order of spins or orbitals brings, so the crystal may be unstable against one.", "The values with spin–orbit coupling rest on a further run, with no atom moved and the spins started along c. All the others leave it out. In our tests on four compounds of Pb, formation energies lay 0.12 eV per atom below measured enthalpies on average without the coupling, and 0.03 below with it.", "The hull is built from a list of measured and predicted phases of these elements, in the same method. Most of those were relaxed by a learned potential and then loosely by DFT, which in a few left the potential's cell as it was.", "In our tests the cohesive energies of 22 transition metals missed by 0.4 eV per atom on average, and a compound carries its elements' errors in proportion.", "Without spin–orbit coupling, which lowers free atoms of Tl, Pb, Bi and Po, the cohesive energy is too high.", "The formation energy is relative to fcc Pb, fcc Cu and F₂ molecules.", "Its gap is called direct or indirect in the zone of the magnetic cell, which is twice as large as the crystal's primitive cell and folds its bands.", "r²SCAN can choose the wrong magnetic order, or give one to a crystal that really has none."], "caution": "Some of these results are doubtful; see the notes after them.", "structure": {"cell": {"a": 5.721, "c": 10.778}, "sites": [["Pb", "4a", 0, 0, 0.25], ["Cu", "4d", 0, 0.5, 0], ["F", "16l", 0.1681, 0.6681, 0.1218]], "relaxed_in": "r²SCAN", "before_relaxation": {"source": "a calculated one, made by putting other elements into a structure from the Materials Project or the Crystallography Open Database and relaxing it with the learned potential PET-OMat", "space_group": "I4/mcm", "cell": {"a": 5.836, "c": 10.831}, "sites": [["Pb", "4a", 0, 0, 0.25], ["Cu", "4d", 0, 0.5, 0], ["F", "16l", 0.1671, 0.6671, 0.1231]]}}, "values": {"formation_energy_eV_per_atom": -2.206, "energy_above_hull_meV_per_atom": 2, "cohesive_energy_eV_per_atom": 3.91, "band_gap_eV": 1.94, "gap_is_direct": false, "least_direct_gap_eV": 2.06, "density_g_per_cm3": 6.53, "volume_Å3_per_atom": 14.7, "magnetic_order": "antiferromagnetic", "kind_of_order_is_decided_in_this_method": true, "net_moment_μB_per_formula_unit": 0.0, "formation_energy_with_spin_orbit_eV_per_atom": -2.141, "band_gap_with_spin_orbit_eV": 1.89, "dimensions_of_bonding": 3, "is_polar": false, "nearest_neighbours_Å": {"Cu–F": 1.89, "Pb–F": 2.54}, "neighbours": {"Pb": "8 F at 2.54 Å [PbF₈ square antiprism]", "Cu": "4 F at 1.89 Å [CuF₄ square]", "F": "1 Cu at 1.89 Å and 2 Pb at 2.54 Å"}, "shortest_distances_of_other_pairs_Å": {"Pb–Cu": 3.93}, "lowest_mixture_of_other_formulas": [{"formula": "Pb2CuF6", "space_group": "P2_1/c", "share_of_atoms": 0.75, "formation_energy_eV_per_atom": -2.333, "structure_is_from": "our own calculations"}, {"formula": "CuF2", "space_group": "P2_1/c", "share_of_atoms": 0.25, "formation_energy_eV_per_atom": -1.833, "structure_is_from": "the Materials Project"}], "energy_above_that_mixture_meV_per_atom": 2}, "notes_on_the_results": {"notes": ["Through its 8 F, Pb shares edges with 4 Pb, and corners with 8 Cu. Through its 4 F, Cu shares corners with 8 Pb.", "Another structure of this formula, one from Alexandria in space group C2/m, lies 27 meV per atom above the crystal.", "The relaxed crystal is itself among the listed phases, one from our own calculations.", "Without a U, the gap in r²SCAN of a compound with moments on an open d shell can be several times too narrow."]}, "run_times": {"relaxation_and_ground_state": ["r²SCAN single point, 9 runs: from 8 s (12 atoms, 75 k-points, spin-polarised, light settings) to 23 s (24 atoms, 32 k-points, spin-polarised, light settings) on 4 vCPUs (Intel Xeon), summing to 2.1 min.", "r²SCAN single point (24 atoms, 32 k-points, spin-polarised, light settings): 7 s on 16 vCPUs (AMD EPYC).", "r²SCAN relaxation (12 atoms, 75 k-points, spin-polarised, 7 steps): 25 s on 4 vCPUs (Intel Xeon).", "r²SCAN relaxation, 3 runs (spin-polarised, 2 steps): from 6 s (12 atoms, 256 k-points) to 14 s (24 atoms, 128 k-points) on 16 vCPUs, summing to 31 s.", "r²SCAN single point with band energies, 3 runs (24 atoms, spin-polarised): from 8 s (16 k-points, bands at 12 k-points) to 25 s (128 k-points, bands at 54 k-points) on 16 vCPUs (AMD EPYC), summing to 51 s.", "r²SCAN+SOC single point with band energies (24 atoms, 16 k-points, bands at 12 k-points): 31 s on 16 vCPUs (AMD EPYC).", "Together these used 42 vCPU-minutes."]}}